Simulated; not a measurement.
{"subject": "A step of wet etching: the Sn–O bond of Sn(OH)₃–OZn(OH)(H₂O)₂, attacked in water by HF with H₃O⁺, with 3 further water molecules", "context": "The cluster is a free molecule that stands for one site of an oxide of In, Ga, Zn or Sn, such as IGZO or ITO, with no lattice to hold it. A metal starts with at most four neighbours here, fewer than it has in many solids, and so may react far more easily than its film. Its levels include its uptake of water, which is taken to be fast, so they aren't like for like with a nonmetal's. It can take up only the case's own few waters, which it shares with any second metal, so it may still have too few. The etchant is met in acidified HF. Clusters and etchants are crossed systematically, so this needn't be a workable etch, and one step's rate isn't a film's etch rate.", "cluster_smiles": "[OH][Zn](<-[OH2])(<-[OH2])[O:2][Sn:1]([OH])([OH])[OH]", "etchant_smiles": "[FH:3].[OH3+]", "numbered_atoms": "1 is the centre, 2 leaves it, and 3 or an atom like it attacks. Protons on N, O, S and halogens are free to move, so the names are of the starting forms.", "total_charge": 1, "method": {"search": "A learned potential (OrbMol-v2), with a correction for the solvent that we fitted to DFT, searched at random for the complexes, intermediates and saddles, with protons passing directly or by way of the other molecules. It kept only paths on which the named etchant breaks the named bond, though a water may bind the centre too, and which leave the cluster's other bonds whole. So an attack by another of the molecules, on another bond or on a capping group may be faster. It also left out structures with a further bridge to a metal, which can be much lower. Most of that search ran on a quicker network that we taught to copy the potential, which then refined the lowest. A second search tried more of the waters on each metal, and other ways of sharing them and their protons, at the minima and saddles of the likelier paths, and a third did so again at those that then seemed to decide the barrier. DFT converged those that seemed clearly lower, and ωB97M-V chose among them. B3LYP-D4 binds each of a metal's ligands about 10 kJ/mol more weakly than ωB97M-V. That, and its liking for H₃O⁺, were then allowed for in choosing those forms, the paths and the side wells. All structures are closed shells, so no path by way of radicals, or of the solid's own electrons and holes, was searched.", "structures_and_vibrations": "B3LYP-D4 in PySCF, in a C-PCM continuum of water with SMD's radii (but at least 2 Å for metals), then converged the lowest candidates, followed each saddle downhill to both its ends by relaxations in short steps, and gave the vibrations, by differences of its forces. Its basis is def2-SVP on H to F, and def2-TZVP on heavier atoms without the main groups' f functions, with diffuse functions on N, chalcogens and halogens. Every structure, vibration and energy here is from DFT or beyond. ", "energies": "Final energies are single points by PySCF, in the def2-TZVPD basis with density fitting, in SMD's continuum of water at 25 °C, with SMD18's radii for Br and I and at least 2 Å for each metal. Elements past Kr have def2's scalar-relativistic core potentials, and there is no other relativity, no spin–orbit coupling and no counterpoise correction. The second continuum is C-PCM, with 1.2 times the van der Waals radii (1.32 Å for H, and at least 2.4 Å for metals) and no surface tensions. The values in a vacuum are on the same structures. There most ions with two or more negative charges don't bind their last electrons, which only the basis holds in. CCSD(T) is a composite estimate of its basis limit in a vacuum, with ωB97M-V's solvation energy added: Hartree–Fock in quadruple zeta, MP2's correlation extrapolated from triple and quadruple zeta (both by PySCF), and Psi4's DLPNO-CCSD(T) less its local MP2 in triple zeta, with its normal cut-offs, but for a tight one on pairs and looser ones on triples. The bases are jun-cc-pV(n+d)Z for H, B to F and Al to Cl, cc-pwCVnZ for the d block, and aug-cc-pwCVnZ less its highest diffuse shell for the heavier p block, with core potentials from Cu on. The d block's outer cores and the heavier p block's d shells are correlated, and other cores are frozen. On 14 small reactions of ours, the local approximation was 0.014 eV (0.6% of their mean size) from canonical CCSD(T) on average, and at most 0.04 eV (3%), and bound every complex a little too weakly.", "charges_and_bond_orders": "Charges, Wiberg's bond orders (both in intrinsic atomic orbitals) and frontier levels are ωB97M-V's in SMD. Atoms are numbered by their lines in that point's own structure, and angles are in degrees.", "free_energies": "A free energy adds to each method's energy the zero-point and thermal terms of a rigid rotor and harmonic oscillator, with Grimme's free-rotor entropy for soft modes, at 1 mol/L. Each state is the lowest arrangement that was found for it, with no symmetry number or entropy of conformers, so values are for one bond. Changes of conformer and of hydrogen bonds, the moves of protons away from an intermediate's centre or within the reactants' and products' complexes, and a metal's uptake of water are all taken to be fast.", "barriers_and_rates": "The barrier is the largest rise in free energy along the path, from the separate reactants, their complex, or any intermediate that is reached before that rise's top. B3LYP-D4, with estimated thermal terms, judges which minima off the path are so reached. But where such a minimum seemed deep enough to raise the barrier, and its way in lay within about 30 kJ/mol of that top, ωB97M-V at 25 °C settles it for all methods. Every method's barrier is along the path that is lowest by ωB97M-V, which needn't be its own lowest. Rates are Eyring's, with no tunnelling or recrossing. The continuum is that of pure water at 25 °C at every temperature, which is a rough stand-in for a hot or concentrated bath, and its own entropy is counted in the energy. Bringing molecules together costs a gas's entropy here, so a barrier from the separate reactants probably grows too fast with temperature, by roughly 15 kJ/mol in 100 K, and these rates give no reliable activation energy."}, "known_errors": "These calculations missed their check against measurements, in every method. On 31 measured rates of molecules in water, ωB97M-V's barriers are 13 kJ/mol (17%) off on average, which is over a hundredfold in rate. It orders 49 of 53 clearly different pairs of molecules' rates rightly, but its differences are about as far off as the measured ones are large. Against 19 etch rates of Si, Ge and their compounds, each taken as one site's barrier, it's 27 kJ/mol (30%) off, and orders only 16 of 21 clear pairs rightly, so it doesn't predict selectivities. Its 22 activation energies are 30 kJ/mol (51%) too low on average. No molecule tested an oxidation, fluoride's attack on Si, or any bond of Si or Ge but Si–O, and nothing tested HfO₂, ZrO₂, a low-k film or any III–V compound but AlN. For metals, ωB97M-V's barriers are 15 kJ/mol (29%) too low on average for eight exchanges on dissolved Al and Ga. Against nine etch rates of metals' oxides they are 44 (54%) too low, and order only 8 of 14 clear pairs rightly. In our own tests, three new searches in place of the one, with an earlier and less thorough way of following them up, moved 102 barriers by 4 kJ/mol (6%) on average, 13 of them by over 10, and by at most 26. Converging and vibrating the structures again in a triple-zeta basis on every atom moved 21 smaller cases' barriers by 1.2 kJ/mol (1.4%) on average, and by at most 4. The forces leave out the grid's response. Adding it, on a finer grid, moved 34 structures' free energies by 0.3 kJ/mol on average (0.4% of a typical barrier), and by at most 3.", "separate_reactants": {"about": "The zero of every level is the cluster alone at 1 mol/L, and the etchant together with its waters at 1 mol/L, each in the continuum. That leaves out the coming together of HF and H₃O⁺ from a dilute bath, whose free energy is +21 kJ/mol by ωB97M-V at 1 mol/L, from three waters round each. Its metal has taken up no more water there, so the other levels include any that it then binds.", "cluster": {"centre": "Sn6", "centre's_charge": 1.97, "centre's_neighbours": [{"atoms": "Sn6–O5", "group": "O(Zn), which leaves", "length_ang": 1.933, "bond_order": 0.9, "charge": -1.22, "hydrogen_bonds_accepted": 0}, {"atoms": "Sn6–O7", "group": "OH", "length_ang": 1.982, "bond_order": 0.71, "charge": -0.91, "hydrogen_bonds_accepted": 0, "angle_from_the_leaving_atom": 121}, {"atoms": "Sn6–O8", "group": "OH", "length_ang": 2.014, "bond_order": 0.61, "charge": -0.91, "hydrogen_bonds_accepted": 1, "angle_from_the_leaving_atom": 104}, {"atoms": "Sn6–O9", "group": "OH", "length_ang": 2.008, "bond_order": 0.62, "charge": -0.9, "hydrogen_bonds_accepted": 1, "angle_from_the_leaving_atom": 104}], "highest_filled_eV": -10.259, "lowest_empty_eV": -0.176}, "etchant_with_its_waters": {"molecules": "HF + H₃O⁺ + 3 H₂O", "highest_filled_eV": -12.274, "imaginary_modes_counted_as_real_per_cm": ["30i"]}}, "mechanism": "binding first: the metal takes a new group, beside its waters or in place of one, and the bond breaks afterwards", "lowest_path_found": [{"point": "the reactants' complex", "molecules": "SnZnH₁₈O₁₁²⁺ + F⁻", "free_energy_at_25_C_kJ_per_mol": {"ωB97M-V": -165.9, "PBE0-D3(BJ)": -136.7, "r²SCAN-D4": -159.3, "LC-ωPBE-D3(BJ)": -152.6, "ωB97M-V in C-PCM": -182.3}, "energy_without_thermal_terms_by_ωB97M-V_kJ_per_mol": -239.9, "centre": "Sn6", "centre's_charge": 1.97, "centre's_neighbours": [{"atoms": "Sn6–O5", "group": "OH(Zn), which leaves", "length_ang": 2.063, "bond_order": 0.5, "charge": -0.97, "hydrogen_bonds_accepted": 0}, {"atoms": "Sn6–O4", "group": "OH₂", "length_ang": 2.173, "bond_order": 0.36, "charge": -0.74, "hydrogen_bonds_accepted": 0, "angle_from_the_leaving_atom": 90}, {"atoms": "Sn6–O7", "group": "OH", "length_ang": 2.052, "bond_order": 0.53, "charge": -0.88, "hydrogen_bonds_accepted": 2, "angle_from_the_leaving_atom": 85}, {"atoms": "Sn6–O8", "group": "OH₂", "length_ang": 2.28, "bond_order": 0.27, "charge": -0.7, "hydrogen_bonds_accepted": 0, "angle_from_the_leaving_atom": 87}, {"atoms": "Sn6–O9", "group": "OH", "length_ang": 2.026, "bond_order": 0.61, "charge": -0.96, "hydrogen_bonds_accepted": 0, "angle_from_the_leaving_atom": 177}, {"atoms": "Sn6–O13", "group": "OH", "length_ang": 2.023, "bond_order": 0.61, "charge": -0.96, "hydrogen_bonds_accepted": 0, "angle_from_the_leaving_atom": 88}], "imaginary_modes_counted_as_real_per_cm": ["64i"]}, {"point": "saddle 1", "what": "Between the two ends of its descents, Sn6–F10 forms.", "unstable_mode_per_cm": "99i", "that_mode_mostly_changes": ["Sn6–F10"], "free_energy_at_25_C_kJ_per_mol": {"ωB97M-V": -135.1, "PBE0-D3(BJ)": -112.2, "r²SCAN-D4": -129.8, "LC-ωPBE-D3(BJ)": -121.8, "ωB97M-V in C-PCM": -155.4}, "energy_without_thermal_terms_by_ωB97M-V_kJ_per_mol": -214.1, "centre": "Sn6", "centre's_charge": 1.97, "centre's_neighbours": [{"atoms": "Sn6–O5", "group": "OH(Zn), which leaves", "length_ang": 2.025, "bond_order": 0.56, "charge": -0.94, "hydrogen_bonds_accepted": 0}, {"atoms": "Sn6–O7", "group": "OH", "length_ang": 1.99, "bond_order": 0.69, "charge": -0.94, "hydrogen_bonds_accepted": 0, "angle_from_the_leaving_atom": 140}, {"atoms": "Sn6–O8", "group": "OH", "length_ang": 1.993, "bond_order": 0.67, "charge": -0.94, "hydrogen_bonds_accepted": 0, "angle_from_the_leaving_atom": 108}, {"atoms": "Sn6–O9", "group": "OH", "length_ang": 2.037, "bond_order": 0.58, "charge": -0.9, "hydrogen_bonds_accepted": 1, "angle_from_the_leaving_atom": 87}, {"atoms": "Sn6–F10", "group": "F", "length_ang": 2.966, "bond_order": 0.06, "charge": -0.68, "hydrogen_bonds_accepted": 3, "angle_from_the_leaving_atom": 80}, {"atoms": "Sn6–O12", "group": "OH₂", "length_ang": 2.253, "bond_order": 0.31, "charge": -0.72, "hydrogen_bonds_accepted": 0, "angle_from_the_leaving_atom": 81}]}, {"point": "intermediate 1", "what": "an intermediate with the bond whole, and a new group other than water on the metal", "molecules": "SnZnH₁₆O₁₀F⁺ + H₂O", "free_energy_at_25_C_kJ_per_mol": {"ωB97M-V": -194.3, "PBE0-D3(BJ)": -163.6, "r²SCAN-D4": -186.0, "LC-ωPBE-D3(BJ)": -178.9, "ωB97M-V in C-PCM": -219.7}, "energy_without_thermal_terms_by_ωB97M-V_kJ_per_mol": -273.4, "centre": "Sn6", "centre's_charge": 1.98, "centre's_neighbours": [{"atoms": "Sn6–O5", "group": "OH(Zn), which leaves", "length_ang": 2.069, "bond_order": 0.5, "charge": -0.96, "hydrogen_bonds_accepted": 0}, {"atoms": "Sn6–O4", "group": "OH₂", "length_ang": 2.288, "bond_order": 0.28, "charge": -0.71, "hydrogen_bonds_accepted": 0, "angle_from_the_leaving_atom": 85}, {"atoms": "Sn6–O8", "group": "OH", "length_ang": 2.045, "bond_order": 0.55, "charge": -0.91, "hydrogen_bonds_accepted": 1, "angle_from_the_leaving_atom": 87}, {"atoms": "Sn6–O9", "group": "OH", "length_ang": 2.026, "bond_order": 0.61, "charge": -0.96, "hydrogen_bonds_accepted": 0, "angle_from_the_leaving_atom": 174}, {"atoms": "Sn6–F10", "group": "F", "length_ang": 2.022, "bond_order": 0.45, "charge": -0.69, "hydrogen_bonds_accepted": 0, "angle_from_the_leaving_atom": 89}, {"atoms": "Sn6–O13", "group": "OH", "length_ang": 2.073, "bond_order": 0.49, "charge": -0.88, "hydrogen_bonds_accepted": 2, "angle_from_the_leaving_atom": 88}]}, {"point": "saddle 2", "what": "Between the two ends of its descents, H22 moves from O14 to O5 and H23 moves from O7 to O14.", "unstable_mode_per_cm": "565i", "that_mode_mostly_changes": ["O5–H22", "O14–H22"], "free_energy_at_25_C_kJ_per_mol": {"ωB97M-V": -154.5, "PBE0-D3(BJ)": -134.0, "r²SCAN-D4": -159.4, "LC-ωPBE-D3(BJ)": -146.2, "ωB97M-V in C-PCM": -167.6}, "energy_without_thermal_terms_by_ωB97M-V_kJ_per_mol": -219.5, "centre": "Sn6", "centre's_charge": 1.97, "centre's_neighbours": [{"atoms": "Sn6–O5", "group": "OH(Zn), which leaves", "length_ang": 2.255, "bond_order": 0.31, "charge": -0.86, "hydrogen_bonds_accepted": 1}, {"atoms": "Sn6–O7", "group": "OH", "length_ang": 2.096, "bond_order": 0.49, "charge": -0.89, "hydrogen_bonds_accepted": 1, "angle_from_the_leaving_atom": 87}, {"atoms": "Sn6–O8", "group": "OH", "length_ang": 2.039, "bond_order": 0.59, "charge": -0.97, "hydrogen_bonds_accepted": 0, "angle_from_the_leaving_atom": 87}, {"atoms": "Sn6–O9", "group": "OH", "length_ang": 2.061, "bond_order": 0.53, "charge": -0.9, "hydrogen_bonds_accepted": 1, "angle_from_the_leaving_atom": 89}, {"atoms": "Sn6–F10", "group": "F", "length_ang": 2.03, "bond_order": 0.45, "charge": -0.7, "hydrogen_bonds_accepted": 0, "angle_from_the_leaving_atom": 178}, {"atoms": "Sn6–O13", "group": "OH", "length_ang": 2.052, "bond_order": 0.53, "charge": -0.9, "hydrogen_bonds_accepted": 1, "angle_from_the_leaving_atom": 86}], "other_changing_bonds": [{"atoms": "O5–H22", "length_ang": 1.28, "bond_order": 0.36}, {"atoms": "O7–H23", "length_ang": 1.465, "bond_order": 0.23}, {"atoms": "O14–H22", "length_ang": 1.153, "bond_order": 0.48}, {"atoms": "O14–H23", "length_ang": 1.055, "bond_order": 0.6}]}, {"point": "intermediate 2", "what": "an intermediate with the bond whole, and a new group other than water on the metal", "molecules": "SnZnH₁₆O₁₀F⁺ + H₂O", "free_energy_at_25_C_kJ_per_mol": {"ωB97M-V": -163.4, "PBE0-D3(BJ)": -136.7, "r²SCAN-D4": -157.3, "LC-ωPBE-D3(BJ)": -149.3, "ωB97M-V in C-PCM": -180.6}, "energy_without_thermal_terms_by_ωB97M-V_kJ_per_mol": -240.6, "centre": "Sn6", "centre's_charge": 1.98, "centre's_neighbours": [{"atoms": "Sn6–O5", "group": "OH₂(Zn), which leaves", "length_ang": 2.411, "bond_order": 0.21, "charge": -0.73, "hydrogen_bonds_accepted": 0}, {"atoms": "Sn6–O7", "group": "OH", "length_ang": 2.049, "bond_order": 0.53, "charge": -0.9, "hydrogen_bonds_accepted": 1, "angle_from_the_leaving_atom": 85}, {"atoms": "Sn6–O8", "group": "OH", "length_ang": 2.026, "bond_order": 0.61, "charge": -0.97, "hydrogen_bonds_accepted": 0, "angle_from_the_leaving_atom": 173}, {"atoms": "Sn6–O9", "group": "OH", "length_ang": 2.045, "bond_order": 0.55, "charge": -0.9, "hydrogen_bonds_accepted": 1, "angle_from_the_leaving_atom": 81}, {"atoms": "Sn6–F10", "group": "F", "length_ang": 2.031, "bond_order": 0.44, "charge": -0.69, "hydrogen_bonds_accepted": 0, "angle_from_the_leaving_atom": 79}, {"atoms": "Sn6–O13", "group": "OH", "length_ang": 2.057, "bond_order": 0.55, "charge": -0.91, "hydrogen_bonds_accepted": 1, "angle_from_the_leaving_atom": 84}]}, {"point": "saddle 3", "what": "Between the two ends of its descents, Sn6–O5 breaks.", "unstable_mode_per_cm": "96i", "that_mode_mostly_changes": ["O5–Sn6"], "free_energy_at_25_C_kJ_per_mol": {"ωB97M-V": -158.5, "PBE0-D3(BJ)": -131.7, "r²SCAN-D4": -149.5, "LC-ωPBE-D3(BJ)": -144.8, "ωB97M-V in C-PCM": -182.9}, "energy_without_thermal_terms_by_ωB97M-V_kJ_per_mol": -228.3, "centre": "Sn6", "centre's_charge": 1.99, "centre's_neighbours": [{"atoms": "Sn6–O5", "group": "OH₂(Zn), which leaves", "length_ang": 2.877, "bond_order": 0.08, "charge": -0.81, "hydrogen_bonds_accepted": 0}, {"atoms": "Sn6–O7", "group": "OH", "length_ang": 2.043, "bond_order": 0.55, "charge": -0.9, "hydrogen_bonds_accepted": 1, "angle_from_the_leaving_atom": 86}, {"atoms": "Sn6–O8", "group": "OH", "length_ang": 2.005, "bond_order": 0.65, "charge": -0.95, "hydrogen_bonds_accepted": 0, "angle_from_the_leaving_atom": 174}, {"atoms": "Sn6–O9", "group": "OH", "length_ang": 2.021, "bond_order": 0.61, "charge": -0.93, "hydrogen_bonds_accepted": 1, "angle_from_the_leaving_atom": 65}, {"atoms": "Sn6–F10", "group": "F", "length_ang": 2.064, "bond_order": 0.41, "charge": -0.66, "hydrogen_bonds_accepted": 1, "angle_from_the_leaving_atom": 83}, {"atoms": "Sn6–O13", "group": "OH", "length_ang": 2.028, "bond_order": 0.58, "charge": -0.89, "hydrogen_bonds_accepted": 1, "angle_from_the_leaving_atom": 78}]}, {"point": "the products' complex", "molecules": "ZnH₁₂O₆²⁺ + SnH₆O₅F⁻", "free_energy_at_25_C_kJ_per_mol": {"ωB97M-V": -182.6, "PBE0-D3(BJ)": -152.2, "r²SCAN-D4": -173.8, "LC-ωPBE-D3(BJ)": -169.1, "ωB97M-V in C-PCM": -209.2}, "energy_without_thermal_terms_by_ωB97M-V_kJ_per_mol": -246.3, "centre": "Sn6", "centre's_charge": 1.99, "centre's_neighbours": [{"atoms": "Sn6–O5", "group": "OH₂(Zn), which leaves", "length_ang": 3.965, "bond_order": 0, "charge": -0.84, "hydrogen_bonds_accepted": 0}, {"atoms": "Sn6–O7", "group": "OH", "length_ang": 2.052, "bond_order": 0.53, "charge": -0.91, "hydrogen_bonds_accepted": 1}, {"atoms": "Sn6–O8", "group": "OH", "length_ang": 2.029, "bond_order": 0.6, "charge": -0.96, "hydrogen_bonds_accepted": 0}, {"atoms": "Sn6–O9", "group": "OH", "length_ang": 2.046, "bond_order": 0.54, "charge": -0.9, "hydrogen_bonds_accepted": 1}, {"atoms": "Sn6–F10", "group": "F", "length_ang": 2.034, "bond_order": 0.44, "charge": -0.69, "hydrogen_bonds_accepted": 0}, {"atoms": "Sn6–O13", "group": "OH", "length_ang": 2.054, "bond_order": 0.53, "charge": -0.9, "hydrogen_bonds_accepted": 1}, {"atoms": "Sn6–O14", "group": "OH₂", "length_ang": 2.322, "bond_order": 0.25, "charge": -0.71, "hydrogen_bonds_accepted": 0}]}], "barrier": {"at_25_C_kJ_per_mol": {"ωB97M-V": 39.7, "PBE0-D3(BJ)": 31.9, "r²SCAN-D4": 36.5, "LC-ωPBE-D3(BJ)": 34.1, "ωB97M-V in C-PCM": 52.1}, "range_over_the_methods_kJ_per_mol": 20.2, "that_range_as_percent_of_ωB97M-V's_barrier": 51, "by_ωB97M-V_it_runs": "from intermediate 1 to saddle 2", "its_parts_by_ωB97M-V_kJ_per_mol": {"energy_in_a_vacuum": 159.1, "the_continuum": -105.3, "zero_point_energy": -14.5, "thermal_enthalpy": -1.9, "minus_T_times_entropy": 2.3}, "the_same_rise_by_the_structures'_B3LYP-D4_kJ_per_mol": 31.8}, "rates": [{"celsius": 25, "barrier_by_ωB97M-V_kJ_per_mol": 39.7, "log10_of_the_rate_per_second_with_1_mol_per_L_of_etchant_with_its_parts_together": {"ωB97M-V": 5.8, "PBE0-D3(BJ)": 7.2, "r²SCAN-D4": 6.4, "LC-ωPBE-D3(BJ)": 6.8, "ωB97M-V in C-PCM": 3.7}}, {"celsius": 80, "barrier_by_ωB97M-V_kJ_per_mol": 40.5, "log10_of_the_rate_per_second_with_1_mol_per_L_of_etchant_with_its_parts_together": {"ωB97M-V": 6.9, "PBE0-D3(BJ)": 8.2, "r²SCAN-D4": 7.5, "LC-ωPBE-D3(BJ)": 7.9, "ωB97M-V in C-PCM": 5.1}}], "net_reaction": {"about": "That bond's reaction with the neutral reagent, between separate molecules in the continuum with no explicit water, each at 1 mol/L but for water, which is pure. Against eight measured equilibria, ωB97M-V's net reactions are 28 kJ/mol (109%) too favourable for the four in which HF replaces a borate's OH, and 6 (47%) off on average for the rest. Against the NBS tables (Wagman et al., J. Phys. Chem. Ref. Data 11, Suppl. 2, 1982), ωB97M-V in SMD hydrates a lone HF 14 kJ/mol (43%) too weakly, and a water 4 kJ/mol (16%) too strongly, which by itself makes the side with HF too high.", "smiles": "F + [OH][Zn](<-[OH2])(<-[OH2])[O][Sn]([OH])([OH])[OH] >> [OH][Sn]([OH])([OH])[F] + [OH][Zn]([OH])(<-[OH2])<-[OH2]", "free_energy_at_25_C_kJ_per_mol": {"ωB97M-V": -26.1, "PBE0-D3(BJ)": -21.2, "r²SCAN-D4": -22.7, "LC-ωPBE-D3(BJ)": -27.4, "CCSD(T)": -21.7, "ωB97M-V in C-PCM": -11.2}, "energy_without_thermal_terms_by_ωB97M-V_kJ_per_mol": 7.5}, "other_saddles_or_held_points": {"about": "These are the structures' own B3LYP-D4 energies, with no thermal terms, above the reactants' complex. None is on the paths above.", "list": [{"between": ["the reactants' complex", "intermediate 2"], "is_a_saddle": true, "energy_kJ_per_mol": 39.3, "changing_bonds_ang": ["Sn–F 2.88", "F–H 1.01", "O–H 1.43"]}]}, "starts_in_the_search": 10821, "series": ["Sn(OH)₃ bound to a metal through O, in which what changes is the group that leaves", "Sn(OH)₃–OZn(OH)(H₂O)₂ with each etchant"], "structures_ang": {"the separate cluster": ["O 1.098 -1.063 3.352", "Zn 0.649 -0.524 1.598", "O 0.234 1.559 1.479", "O -1.304 -1.234 1.210", "O 1.498 -0.805 -0.123", "Sn 0.524 -0.113 -1.642", "O 1.264 -0.214 -3.478", "O -1.283 -0.991 -1.502", "O 0.291 1.840 -1.240", "H 2.000 -0.791 3.575", "H 0.158 1.841 0.530", "H -0.598 1.819 1.905", "H -2.008 -0.744 1.663", "H -1.501 -1.165 0.239", "H 1.357 -1.136 -3.773", "H -1.971 -0.546 -2.026", "H -0.407 2.266 -1.766"], "the reactants' complex": ["O -1.135 0.573 1.990", "Zn 0.838 0.826 1.159", "O 1.106 -1.302 1.344", "O 0.513 -1.947 -1.993", "O -0.065 0.701 -0.691", "Sn -1.245 -0.741 -1.576", "O -1.390 -1.511 0.321", "O -3.047 0.512 -0.956", "O -2.475 -2.100 -2.438", "F 2.604 -1.450 -0.831", "O 1.761 1.088 3.069", "O 2.726 0.932 0.157", "O -1.151 0.339 -3.284", "O 0.607 2.963 1.205", "H -1.137 0.340 2.931", "H 1.728 -1.529 0.608", "H 0.228 -1.638 1.038", "H 1.320 1.730 3.649", "H 0.690 -2.086 -2.938", "H -2.021 -2.245 0.383", "H -2.971 0.864 -0.052", "H -2.643 -2.855 -1.854", "H -3.210 1.282 -1.529", "H -1.619 -0.117 -4.001", "H 1.820 0.269 3.588", "H 0.370 1.257 -1.354", "H 3.487 0.995 0.755", "H 2.810 0.047 -0.302", "H -1.451 -0.236 1.508", "H 1.421 -1.710 -1.528", "H 1.442 3.458 1.173", "H 0.089 3.292 0.452"], "saddle 1": ["O -2.750 0.126 -0.180", "Zn -0.993 -0.558 -1.150", "O -0.686 -2.013 0.335", "O -2.074 -2.068 -2.233", "O 0.015 1.035 -0.239", "Sn 0.336 1.495 1.706", "O 1.098 0.701 3.365", "O 0.333 3.480 1.889", "O -1.626 1.052 2.026", "F 1.311 -1.306 1.676", "O 2.796 -0.585 -0.242", "O 2.431 1.762 0.921", "O -1.467 0.709 -2.839", "O 0.852 -1.047 -2.102", "H -3.396 -0.576 -0.005", "H 0.102 -1.764 0.922", "H -1.449 -2.086 0.928", "H -2.150 -1.902 -3.187", "H -1.703 -2.961 -2.154", "H 1.329 -0.210 3.075", "H -0.530 3.791 2.207", "H -1.767 0.604 2.875", "H 3.087 1.950 1.614", "H 3.656 -1.029 -0.285", "H 2.294 -0.988 0.534", "H 0.717 1.368 -0.819", "H 2.741 0.932 0.445", "H -1.919 1.528 -2.579", "H -2.439 0.450 0.717", "H -0.678 1.000 -3.326", "H 0.902 -1.968 -2.403", "H 1.625 -0.920 -1.491"], "intermediate 1": ["O 1.396 2.338 0.940", "Zn 0.910 -1.318 -0.200", "O 2.552 0.037 0.035", "O -0.701 3.091 -0.636", "O -0.159 0.237 -1.042", "Sn -1.866 1.149 -0.312", "O 2.181 -2.932 0.456", "O -2.688 -0.721 -0.219", "O -3.411 2.233 0.425", "F -2.458 1.492 -2.215", "O -0.814 -2.563 -0.345", "O 0.392 -1.019 1.844", "O -0.958 1.196 1.551", "O 1.574 -1.934 -2.165", "H 0.607 1.949 1.400", "H 3.216 -0.281 0.666", "H 2.229 0.904 0.396", "H 0.184 3.032 -0.193", "H -0.533 3.309 -1.569", "H 1.948 -3.273 1.335", "H -3.365 -0.790 0.473", "H 0.436 0.872 -1.466", "H 2.538 -1.933 -2.278", "H -1.599 -1.934 -0.293", "H -0.887 -3.005 -1.205", "H 1.236 -1.348 -2.863", "H -0.177 -0.191 1.866", "H -0.171 -1.734 2.178", "H 1.835 2.917 1.583", "H -1.540 1.551 2.241", "H -4.082 2.378 -0.261", "H 2.173 -3.708 -0.128"], "saddle 2": ["O -1.688 -0.021 -1.504", "Zn -0.462 1.383 -0.559", "O -1.645 1.453 1.164", "O 0.782 1.526 -2.320", "O 0.779 -0.165 0.210", "Sn 0.088 -1.957 1.392", "O 1.248 -3.116 0.086", "O 1.731 -1.681 2.568", "O -1.143 -0.714 2.480", "F -0.528 -3.611 2.394", "O -1.610 2.965 -1.471", "O 0.792 2.893 0.324", "O -1.439 -2.091 0.027", "O 1.922 -1.371 -1.545", "H -1.616 -0.877 -0.963", "H -2.595 1.483 0.976", "H -1.491 0.617 1.719", "H 0.861 2.429 -2.667", "H 1.694 1.207 -2.218", "H 1.999 -3.521 0.549", "H 1.476 -1.406 3.462", "H 1.395 -0.676 -0.790", "H 1.730 -2.247 -0.991", "H -2.554 2.757 -1.568", "H -1.583 3.805 -0.984", "H 1.464 0.269 0.746", "H 0.768 2.895 1.295", "H 1.732 2.829 0.090", "H -1.377 -0.239 -2.396", "H -1.360 -2.906 -0.492", "H -0.759 -0.500 3.344", "H 1.390 -1.413 -2.358"], "intermediate 2": ["O -0.353 2.291 1.363", "Zn 1.214 1.050 0.624", "O 2.673 1.935 1.888", "O 2.471 -0.261 -0.417", "O -0.312 0.291 -0.858", "Sn -1.054 -2.001 -0.933", "O -0.950 -1.928 1.112", "O -1.548 -3.946 -1.208", "O 0.964 -2.334 -0.931", "F -0.999 -1.544 -2.912", "O 1.665 2.590 -0.783", "O 0.790 -0.335 2.114", "O -2.932 -1.176 -0.794", "O -2.584 1.356 -0.027", "H -1.241 2.021 1.032", "H 3.403 2.380 1.426", "H 3.095 1.336 2.525", "H 3.240 -0.551 0.098", "H 1.941 -1.096 -0.628", "H -1.824 -1.754 1.495", "H -2.506 -4.046 -1.326", "H 0.017 0.518 -1.746", "H -2.906 0.436 -0.257", "H 0.938 3.215 -0.941", "H 1.919 2.263 -1.661", "H -1.134 0.844 -0.721", "H 0.100 -0.994 1.757", "H 1.564 -0.867 2.353", "H -0.415 2.265 2.331", "H -3.372 -1.174 -1.660", "H 1.245 -2.758 -1.757", "H -3.110 1.973 -0.557"], "saddle 3": ["O 0.855 1.414 -2.750", "Zn 0.938 0.251 1.389", "O 2.124 1.976 0.883", "O 2.748 -0.923 1.384", "O 0.638 -0.185 -0.630", "Sn -2.043 -0.820 -1.458", "O -2.262 -1.624 0.407", "O -3.826 -1.399 -2.168", "O -0.679 -2.268 -1.810", "F -1.451 0.097 -3.210", "O -0.170 -1.430 1.965", "O 1.297 0.703 3.455", "O -2.267 1.040 -0.680", "O -0.741 1.509 1.410", "H 1.539 1.213 -3.407", "H 1.601 2.694 0.492", "H 2.824 1.790 0.236", "H 3.170 -0.979 0.511", "H 3.440 -0.598 1.982", "H -2.975 -1.183 0.896", "H -3.952 -1.117 -3.089", "H 0.878 0.428 -1.377", "H -1.290 1.409 2.202", "H -0.975 -1.544 1.366", "H 0.333 -2.257 1.899", "H 0.677 -1.098 -0.977", "H 1.333 -0.076 4.032", "H 2.121 1.188 3.624", "H 0.031 1.000 -3.096", "H -2.138 1.721 -1.361", "H -0.428 -2.276 -2.748", "H -1.349 1.345 0.626"], "the products' complex": ["O -0.369 3.441 1.519", "Zn 0.694 1.799 0.605", "O 2.191 2.112 2.134", "O 1.891 0.350 -0.314", "O -0.791 1.731 -0.870", "Sn -1.159 -2.217 -0.883", "O -0.275 -1.990 0.954", "O -2.556 -3.467 -0.106", "O 0.549 -1.410 -1.670", "F -1.824 -2.597 -2.767", "O 1.764 3.312 -0.512", "O -0.249 0.439 1.887", "O -2.195 -0.448 -0.751", "O 0.046 -4.182 -1.164", "H -1.329 3.412 1.378", "H 3.066 2.356 1.789", "H 2.344 1.335 2.695", "H 2.440 -0.147 0.312", "H 1.368 -0.341 -0.838", "H -0.667 -2.589 1.609", "H -3.122 -3.820 -0.811", "H -0.426 1.801 -1.765", "H 1.010 -4.063 -1.125", "H 2.132 2.982 -1.348", "H 1.226 4.082 -0.754", "H -1.343 0.880 -0.860", "H -1.167 0.682 2.082", "H -0.283 -0.510 1.531", "H -0.253 3.504 2.481", "H -2.968 -0.434 -1.336", "H 0.419 -1.138 -2.592", "H -0.166 -4.868 -0.509"]}, "run_times": ["search by a learned potential (OrbMol-v2) plus a model of solvation (32 atoms): 834 s on 32 vCPUs (AMD EPYC).", "convergence of saddles, with the descents to their ends, by B3LYP-D4 in C-PCM water, in PySCF, 8 runs (32 atoms): 524 to 1,494 s each on 16 vCPUs (AMD EPYC, Intel Xeon).", "relaxation of the lowest candidates by B3LYP-D4 in C-PCM water, in PySCF, 9 runs (32 atoms): 88 to 993 s each on 16 vCPUs (AMD EPYC, Intel Xeon).", "search by a learned potential (OrbMol-v2) plus a model of solvation, 6 runs (11 to 32 atoms): 84 to 2,547 s each on 16 vCPUs (AMD EPYC, Intel Xeon).", "vibrations by B3LYP-D4 in C-PCM water, in PySCF, 11 runs (32 atoms): 930 to 1,629 s each on 32 vCPUs (AMD EPYC, Intel Xeon).", "def2-TZVPD single points in PySCF, in four functionals in SMD water, and in ωB97M-V also in C-PCM and a vacuum, 16 runs (32 atoms): 816 to 1,367 s each on 8 vCPUs (AMD EPYC, Intel Xeon).", "relaxation of the lowest candidates by B3LYP-D4 in C-PCM water, in PySCF (17 atoms): 304 s on 8 vCPUs (AMD EPYC).", "vibrations by B3LYP-D4 in C-PCM water, in PySCF (17 atoms): 449 s on 16 vCPUs (AMD EPYC).", "relaxation of the lowest candidates by B3LYP-D4 in C-PCM water, in PySCF, 8 runs (2 to 15 atoms): 12 to 191 s each on 4 vCPUs (AMD EPYC, Intel Xeon).", "vibrations by B3LYP-D4 in C-PCM water, in PySCF, 4 runs (2 to 15 atoms): 7 to 311 s each on 4 vCPUs (AMD EPYC).", "search by a learned potential (OrbMol-v2) plus a model of solvation, 2 runs (2 to 8 atoms): 11 to 213 s each on 4 vCPUs (AMD EPYC).", "def2-TZVPD single points in PySCF, in four functionals in SMD water, and in ωB97M-V also in C-PCM and a vacuum, 5 runs (2 to 17 atoms): 11 to 752 s each on 4 vCPUs (AMD EPYC)."]}